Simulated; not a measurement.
{"formula": "CoGa2Al6", "space_group": "Immm", "property": "orbital make-up of the electronic states", "method": {"name": "r²SCAN, with Löwdin's projections of the states", "program": "our DFT code", "known_error": "In our tests on 61 crystals, our DFT code and VASP agreed within 0.05 eV on a centre and 1 point on a share nine times in ten, but another choice of orbitals often changes a share by 10 to 60% of itself, and typically moves a centre by 0.1 eV, or by 0.3 for an early metal's d and 0.7 for a metal's p."}, "notes": ["Our DFT code projects the states on free atoms' orbitals, made orthogonal by Löwdin's method, and our own script averages over energy, so counts and shares are approximate.", "A shell's centre is the mean energy of the middle 80% of its filled states, over all its element's atoms, and its marks are the means around their 10% and 90% points. Its count includes its share of the bonds, so a formally empty shell has one too.", "Energies are from the Fermi level, and states are counted down to −12 eV, or −17 for Ga 4s, Ga 4p and Al 3p. A shell may have gaps between its marks, so its centre is a mean and needn't be a level. Weight in a distant band can pull a mark far out, and the centre too.", "Densities of states are of both spins, and are converged to about 5%, except beside narrow peaks and in dips. Those at the Fermi level are averaged over about 0.1 eV, so beside a steep edge they take in its tail.", "The rest of the states lies in shells that aren't named, such as most elements' outer s, or in no orbital, as between the atoms. Most metals' empty p shells aren't projected on, so their neighbours' counts and shares take in part of that weight.", "The remaining notes are on the crystal's structure and ground state.", "r²SCAN puts the magnetic metals Cr, Fe and Co too low in energy beside many of their compounds, so one that has been made can seem unstable, most of all where that element is among its competing phases."], "structure": {"cell": {"a": 4.118, "b": 5.95, "c": 12.454}, "sites": [["Co", "2a", 0, 0, 0], ["Ga", "4i", 0, 0, 0.3325], ["Al", "4h", 0, 0.2788, 0.5], ["Al", "8l", 0, 0.2342, 0.153]], "relaxed_in": "r²SCAN", "starting_structure": "a calculated one from the Alexandria database"}, "values": {"filled_shells": {"Co 3d": {"electrons_per_atom": 8.1, "centre_eV": -1.97, "lower_mark_eV": -3.3, "upper_mark_eV": -1.0}, "Ga 4s": {"electrons_per_atom": 1.0, "centre_eV": -7.2, "lower_mark_eV": -10.3, "upper_mark_eV": -2.3}, "Ga 4p": {"electrons_per_atom": 2.6, "centre_eV": -3.59, "lower_mark_eV": -7.5, "upper_mark_eV": -0.7}, "Al 3p": {"electrons_per_atom": 1.9, "centre_eV": -3.94, "lower_mark_eV": -8.7, "upper_mark_eV": -1.0}}, "states_at_the_fermi_level_per_eV_per_atom": 0.2, "mean_states_per_eV_per_atom_in_ranges_from_the_fermi_level": {"−1.5 to 0 eV": 0.45, "−0.3 to 0 eV": 0.23, "0 to 0.3 eV": 0.21, "0 to 1.5 eV": 0.27}, "shares_at_the_fermi_level_percent": {"Al 3p": 42, "Ga 4p": 27, "Co 3d": 12, "Ga 4s": 2, "the rest": 17}, "states_at_the_fermi_level_per_eV_per_atom_of_its_element": {"Co 3d": 0.21, "Ga 4s": 0.017, "Ga 4p": 0.24, "Al 3p": 0.13}}, "ground_state": {"method": "r²SCAN", "program": "our DFT code", "energy_above_hull_meV_per_atom": 16, "magnetic_order": "none"}, "notes_on_the_results": {"notes": ["Within 1.5 eV of the Fermi level the density of states, per eV and atom and averaged over about 0.1 eV, is highest (0.80) at the lower end of that range. Within 1.5 eV of the Fermi level it is lowest (0.20) at the Fermi level.", "The remaining notes are on the crystal's structure and ground state.", "The crystal's relaxation began in space group C2/m with 9 atoms in the primitive cell, and ended within 0.03 Å of the higher symmetry of space group Immm."]}, "run_times": {"this_property": ["Our DFT code, r²SCAN single point with density of states (9 atoms, 441 k-points, 2,448-point k-mesh for the density of states): 18 s on 16 vCPUs (AMD EPYC)."]}}